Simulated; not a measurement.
{"formula": "AcGaF6", "space_group": "R-3m", "property": "effective masses", "method": {"name": "r²SCAN without spin–orbit coupling or phonons, as the bare bands' conductivity masses, averaged over each edge's carriers at 300 K", "program": "The DFT code and BoltzTraP2 26.3.1", "known_error": "In our tests against HSE06 with spin–orbit coupling, r²SCAN's mean masses were 8% off for the electrons of 12 semiconductors and 13% off for the holes of nine, which were mostly too light."}, "notes": ["A carrier's mass is the harmonic mean over directions.", "The distance to the next band is the least at one k-point, among the states within 0.1 eV of the edge.", "The remaining notes are on the crystal's structure and ground state.", "The gap of a halide in r²SCAN is typically 25 to 35% too narrow, by our tests."], "values": {"electron_mass_mₑ": 0.49, "electron_masses_by_direction_mₑ": {"in the ab plane": 0.5, "along c": 0.47}, "electron_density_of_states_mass_mₑ": 0.48, "effective_density_of_conduction_states_at_300_K_per_cm3": 8.4e+18, "conduction_bottom_at": "Γ", "distance_to_the_next_conduction_band_eV": 2.94, "hole_mass_mₑ": 2.7, "hole_masses_by_direction_mₑ": {"in the ab plane": 2.0, "along c": 12}, "hole_density_of_states_mass_mₑ": 3.5, "effective_density_of_valence_states_at_300_K_per_cm3": 1.6e+20, "valence_top_at": "Γ", "distance_to_the_next_valence_band_eV": 0.43}, "structure": {"cell": {"a": 7.144, "c": 6.942}, "sites": [["Ga", "3a", 0, 0, 0], ["Ac", "3b", 0, 0, 0.5], ["F", "18h", 0.1192, 0.8808, 0.1689]], "relaxed_in": "r²SCAN", "starting_structure": "a calculated one from the Open Quantum Materials Database"}, "ground_state": {"method": "r²SCAN", "program": "dft", "energy_above_hull_meV_per_atom": 1, "magnetic_order": "none"}, "run_times": {"this_property": ["r²SCAN single point with band energies, 3 runs (8 atoms, 100 k-points): from 10 s (bands at 64 k-points) to 28 s (bands at 204 k-points) on 4 vCPUs (Intel Xeon), summing to 55 s.", "r²SCAN single point with band energies, 2 runs (8 atoms, 100 k-points, bands at 320 k-points): 7 to 10 s each on 16 vCPUs (Intel Xeon).", "BoltzTraP2, band interpolation and Boltzmann transport (8 atoms, 2 bands, 316 irreducible k-points): 4 s on 4 vCPUs (Intel Xeon).", "Together these used 8.5 vCPU-minutes."]}}